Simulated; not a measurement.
{"formula": "Ni2ZrIn", "space_group": "Pmma", "property": "electric field gradients and quadrupole couplings", "method": {"name": "r²SCAN", "program": "our DFT code", "known_error": "In our tests on 74 crystals, 83 quadrupole couplings of various elements lay typically 10% from the measured ones, and within 25% four times in five, though small ones can be far off."}, "notes": ["The gradients are for atoms at rest. Vzz is the tensor's principal value of largest size. A coupling is the size of eQVzz/h, for the isotope's tabulated quadrupole moment Q (Stone, IAEA, INDC(NDS)-0833, 2021). A site's number counts its element's sites in the structure's order.", "Spin–orbit coupling is left out, which can move the gradients at and beside In. In our tests it moved some heavy elements' by next to nothing, and Bi's in Bi₂Se₃ by over half."], "caution": "Some of these results are doubtful; see the notes after them.", "structure": {"cell": {"a": 4.892, "b": 3.91, "c": 6.769}, "sites": [["Ni", "2a", 0, 0, 0], ["Ni", "2f", 0.25, 0.5, 0.1165], ["Zr", "2f", 0.25, 0.5, 0.7434], ["In", "2e", 0.25, 0, 0.3658]], "relaxed_in": "r²SCAN", "starting_structure": "a calculated one from the Alexandria database"}, "values": {"sites": {"Ni1": {"Vzz_1e21_V_per_m2": 2.65, "asymmetry": 0.01, "isotope": "61Ni", "quadrupole_coupling_size_MHz": 10.4, "highest_NQR_line_MHz": 5.19}, "Ni2": {"Vzz_1e21_V_per_m2": -2.01, "asymmetry": 0.77, "isotope": "61Ni", "quadrupole_coupling_size_MHz": 7.86, "highest_NQR_line_MHz": 4.3}, "Zr": {"Vzz_1e21_V_per_m2": 4.09, "asymmetry": 0.3, "isotope": "91Zr", "quadrupole_coupling_size_MHz": 17.4, "highest_NQR_line_MHz": 5.13}, "In": {"Vzz_1e21_V_per_m2": 6.25, "asymmetry": 0.22, "Vzz_axis": "along a", "isotope": "115In", "quadrupole_coupling_size_MHz": 117, "highest_NQR_line_MHz": 19.4}}}, "ground_state": {"method": "r²SCAN", "program": "our DFT code", "energy_above_hull_meV_per_atom": 40, "magnetic_order": "none"}, "notes_on_the_results": {"notes": ["By Löwdin's projections, In's p orbital along the axis of Vzz holds 0.81 electrons, and the two across it 0.88 each on average. These counts move charge from anions to cations, so they compare only between sites with like neighbours, and to about 0.03 electron. In our tests an imbalance of under 0.2 electron followed the gradient poorly.", "The gradient at Ni1 and Ni2 is less sure than the known error says. In our repeats of gradients over 0.3 × 10²¹ V/m² that passed our other checks, our DFT code's and VASP's sizes differed by over a quarter at 17 of 48 sites of Ni and 12 of 44 of Ir, against 4% of all others.", "At Ni1, Ni2 and Zr, a coarser mesh of k-points may change the gradient by up to a quarter, or by 0.04 × 10²¹ V/m² where it is small.", "The remaining notes are on the crystal's structure and ground state.", "Another structure of this formula, one from the Materials Project in space group Fm-3m, lies 39 meV per atom below the crystal."]}, "run_times": {"this_property": ["Our DFT code, r²SCAN single point with electric field gradients, 2 runs (8 atoms): 24 s (1,408 k-points) and 1.9 min (3,024 k-points) on 16 vCPUs (Intel Xeon).", "Our DFT code, r²SCAN single point (8 atoms, 630 k-points): 46 s on 4 vCPUs (Intel Xeon).", "Together these used 40 vCPU-minutes."]}}